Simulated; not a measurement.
{"formula": "La2PdPt6B", "space_group": "R-3m", "property": "plasma frequency and Fermi velocity", "method": {"name": "r²SCAN", "program": "The DFT code and BoltzTraP2 26.3.1", "known_error": "In our tests on 28 metals, its plasma frequencies missed the measured ones by 13% in the median and were mostly too high, most of all in the magnets Fe and FeSn, at 1.7 and 2.6 times the measured."}, "notes": ["BoltzTraP2 interpolated the bands from 819 irreducible k-points. The sums over the Fermi surface are at 300 K, without spin–orbit coupling. The plasma frequency is Drude's, unscreened. All electrons are taken to have one mean free path λ, which isn't calculated. Correlations that make electrons heavier are left out."], "structure": {"cell": {"a": 5.61, "c": 20.664}, "sites": [["La", "6c", 0, 0, 0.2876], ["Pd", "3a", 0, 0, 0], ["Pt", "18h", 0.1613, 0.8387, 0.1055], ["B", "3b", 0, 0, 0.5]], "relaxed_in": "r²SCAN", "starting_structure": "a calculated one from the Alexandria database"}, "values": {"plasma_frequency_eV": 3.65, "rms_fermi_velocity_1e5_m_per_s": 3.65, "resistivity_times_mean_free_path_1e-16_ohm_m2": 14.9, "lowest_plasma_frequency_eV": 3.45, "highest_plasma_frequency_eV": 4.03, "resistivity_times_mean_free_path_along_best_axis_1e-16_ohm_m2": 12.1, "resistivity_times_mean_free_path_along_worst_axis_1e-16_ohm_m2": 16.8}, "ground_state": {"method": "r²SCAN", "program": "dft", "energy_above_hull_meV_per_atom": 71, "magnetic_order": "none"}, "notes_on_the_results": {"notes": ["The plasma frequency is 3.45 eV in the ab plane and 4.03 along c, with a root mean square of 3.65. On their own k-mesh, these sums have 0.72 states per eV and atom at the Fermi level.", "The resistivity times λ is 16.8 × 10⁻¹⁶ Ω m² in the ab plane and 12.1 along c, with a harmonic mean of 14.9."]}, "run_times": {"this_property": ["r²SCAN single point with band energies (10 atoms, 245 k-points, bands at 58 k-points): 23 s on 4 vCPUs (Intel Xeon).", "r²SCAN single point with band energies, 6 runs (10 atoms, 245 k-points): from 12 s (bands at 144 k-points) to 28 s (bands at 320 k-points) on 16 vCPUs, summing to 1.7 min.", "BoltzTraP2, band interpolation and Boltzmann transport, 4 runs (10 atoms): from 4 s (7 bands, 58 irreducible k-points) to 8 s (8 bands, 819 irreducible k-points) on 4 vCPUs (AMD EPYC), summing to 21 s.", "Together these used 30 vCPU-minutes."]}}